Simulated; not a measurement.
{"formula": "ZrAg", "space_group": "P4/nmm", "property": "relaxed structure and ground state", "method": {"name": "PBE0", "program": "dft", "in_general": "The crystal is relaxed with density functional theory in a plane-wave PAW code, using PBE0, a hybrid functional with a quarter of exact exchange, with spin. DFT starts from a learned potential's guess (PET-MAD or PET-OMat) where that lies near the starting structure, and from the starting structure too where the guess goes far. A few collinear magnetic orders are tried wherever a moment survives, and the relaxation keeps the starting symmetry unless such an order lowers it. All this is at 0 K, for perfectly ordered crystals, without zero-point energy, spin–orbit coupling, a Hubbard U or long-range dispersion forces. Here r²SCAN relaxes each crystal first and searches its magnetic orders. PBE0 then relaxes it again on a coarser k-mesh, and its energy is corrected to the usual mesh by the change that r²SCAN shows between the two. In HSE06, where we tested it, that leaves an error of about 2 meV per atom in an insulator, and up to 20 in a metal. Where both functionals give a crystal no moments and a gap of over 0.15 eV, and r²SCAN shows that the coarser mesh displaces its structure, that is corrected in the same way."}, "notes": ["PBE0 began from r²SCAN's result, and ran on a coarser k-mesh. Its energy is corrected to the usual mesh by the change that r²SCAN shows between the two, which in a metal leaves it uncertain by 5 to 20 meV per atom."], "values": {"volume_Å3_per_atom": 20.09, "density_g_per_cm3": 8.23, "formation_energy_eV_per_atom": -0.128, "band_gap_eV": 0.0, "magnetic_order": "none"}, "structure": {"origin_choice": 2, "cell": {"a": 3.49, "c": 6.6}, "sites": [["Zr", "2c", 0.25, 0.25, 0.1421], ["Ag", "2c", 0.25, 0.25, 0.6135]], "relaxed_in": "PBE0", "starting_structure": "a measured one from the Crystallography Open Database", "before_relaxation": {"space_group": "P4/nmm", "origin_choice": 2, "cell": {"a": 3.468, "c": 6.603}, "sites": [["Zr", "2c", 0.25, 0.25, 0.145], ["Ag", "2c", 0.25, 0.25, 0.605]]}}, "measured": ["Measured at an unlisted temperature: a = 3.468 Å and c = 6.603 Å (Acta Chemica Scandinavica, 1952; COD 1509569). The relaxed volume is 1.2% larger. In the measured cell, the relaxed fractional coordinates put every atom within 0.06 Å of its measured place."], "notes_on_the_results": {"notes": ["Relaxed ZrAg: space group P4/nmm, 4 atoms in the primitive cell, 20.09 Å³ per atom, 8.23 g/cm³", "Neighbours: Zr has 6 Ag (4 at 2.95, 1 at 3.11 and 1 at 3.49 Å) and 8 Zr (4 at 3.10 and 4 at 3.49 Å). Ag has 4 Ag at 2.89 Å and 6 Zr (4 at 2.95, 1 at 3.11 and 1 at 3.49 Å).", "Formation energy: −0.128 eV per atom, from hcp Zr (space group P6_3/mmc) and fcc Ag (space group Fm-3m).", "Magnetism: no moments. No lower state with moments came from a search in r²SCAN.", "r²SCAN had relaxed the crystal to 20.00 Å³ per atom.", "Band gap (PBE0): none, so it is a metal."]}, "run_times": {"this_calculation": ["r²SCAN single point, 6 runs (4 atoms): from 4 s (128 k-points, spin-polarised) to 19 s (2,560 k-points) on 4 vCPUs (AMD EPYC), summing to 50 s.", "r²SCAN relaxation (4 atoms, 486 k-points, 6 steps): 10 s on 4 vCPUs (AMD EPYC).", "r²SCAN relaxation (4 atoms, 2,700 k-points, 5 steps): 14 s on 16 vCPUs (AMD EPYC).", "PBE0 relaxation (4 atoms, 405 k-points, 4 steps): 3.4 min on 16 vCPUs (Intel Xeon).", "Together these used 63 vCPU-minutes."]}}